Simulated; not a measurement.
{"formula": "Sb8Se9", "space_group": "R-3m", "property": "Mössbauer parameters", "of": {"nucleus": "121Sb"}, "method": {"name": "r²SCAN+rVV10", "program": "dft", "known_error": "In our tests its isomer shifts missed 16 measured ones by 0.5 mm/s on average, and its quadrupole couplings missed 83 measured ones of various elements, three of them Sb's, by 10% in the median."}, "notes": ["The parameters are for atoms at rest. Velocities are for the γ ray of 37.13 keV. The coupling is eQVzz, for the ground level's tabulated quadrupole moment Q of −543 mb (Stone, IAEA, INDC(NDS)-0833, 2021). A site's number counts its element's sites in the structure's order.", "The isomer shift is against InSb, from the density at the nucleus by a straight line that is fitted to the measured shifts of 16 sites. In our tests that line put InSb itself at +0.47 mm/s, and not at zero. How well it ranks similar crystals hasn't been tested.", "Spin–orbit coupling is left out, which can move the gradients at and beside Sb. In our tests it moved some heavy elements' by next to nothing, and Bi's in Bi₂Se₃ by over half."], "caution": "The crystal's structure or ground state is in some doubt; see the notes after the results.", "structure": {"cell": {"a": 4.062, "c": 99.139}, "sites": [["Sb", "6c", 0, 0, 0.1152], ["Sb", "6c", 0, 0, 0.1748], ["Sb", "6c", 0, 0, 0.3521], ["Sb", "6c", 0, 0, 0.4111], ["Se", "3a", 0, 0, 0], ["Se", "6c", 0, 0, 0.0624], ["Se", "6c", 0, 0, 0.2368], ["Se", "6c", 0, 0, 0.2991], ["Se", "6c", 0, 0, 0.4641]], "relaxed_in": "r²SCAN+rVV10", "starting_structure": "a guess, made by putting other elements into another crystal's structure, and relaxing or resizing it with learned potentials"}, "values": {"sites": {"Sb1": {"isomer_shift_mm_per_s": -7.18, "quadrupole_coupling_mm_per_s": 0.52, "Vzz_1e21_V_per_m2": -1.19, "asymmetry": 0, "Vzz_axis": "along c"}, "Sb2": {"isomer_shift_mm_per_s": -2.75, "quadrupole_coupling_mm_per_s": 2.38, "Vzz_1e21_V_per_m2": -5.42, "asymmetry": 0, "Vzz_axis": "along c"}, "Sb3": {"isomer_shift_mm_per_s": -7.26, "quadrupole_coupling_mm_per_s": 0.55, "Vzz_1e21_V_per_m2": -1.25, "asymmetry": 0, "Vzz_axis": "along c"}, "Sb4": {"isomer_shift_mm_per_s": -7.2, "quadrupole_coupling_mm_per_s": 0.74, "Vzz_1e21_V_per_m2": -1.69, "asymmetry": 0, "Vzz_axis": "along c"}}, "mean_isomer_shift_mm_per_s": -6.1}, "ground_state": {"method": "r²SCAN+rVV10", "program": "dft", "energy_above_hull_meV_per_atom": 21, "magnetic_order": "none"}, "notes_on_the_results": {"notes": ["By Löwdin's projections, Sb2's valence shell holds 1.81 s and 3.13 p electrons, of which the p orbital along the axis of Vzz holds 1.12 electrons, and the two across it 1.01 each on average; Sb3's valence shell holds 1.93 s and 2.48 p electrons, of which the p orbital along the axis of Vzz holds 0.83 electrons, and the two across it 0.82 each on average; Sb4's valence shell holds 1.93 s and 2.48 p electrons, of which the p orbital along the axis of Vzz holds 0.84 electrons, and the two across it 0.82 each on average. These counts move charge from anions to cations, so they compare only between sites with like neighbours, and to about 0.03 electron. In our tests an imbalance of under 0.2 electron followed the gradient poorly. In a few test crystals an s electron was worth about −19 mm/s of shift, and a p electron +1.", "The remaining notes are on the crystal's structure and ground state.", "The ground state's bands, in r²SCAN+rVV10, touch or overlap only slightly, and that functional can close a real gap."]}, "run_times": {"this_property": ["r²SCAN+rVV10 single point with electric field gradients, 2 runs (17 atoms): 25 s (256 k-points) and 63 s (529 k-points) on 16 vCPUs (AMD EPYC).", "r²SCAN+rVV10 single point (17 atoms, 256 k-points): 41 s on 16 vCPUs (AMD EPYC).", "Together these used 34 vCPU-minutes."]}}